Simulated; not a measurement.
{"formula": "Cu2MnO5", "space_group": "P-1", "property": "band gap", "method": {"name": "HSE06, without phonons or spin–orbit coupling", "program": "dft", "known_error": "In our tests on 44 magnetic insulators of 3d metals, HSE06 missed the measured gap, mostly an edge of absorption, by 0.7 eV on average, and was usually too wide."}, "notes": ["Whether the gap is direct is judged in the zone of the magnetic cell, which is twice as large as the crystal's primitive cell and folds its bands.", "HSE06 can hold up moments and open a false gap in a compound that is really a metal, as many with one d electron or a mixed valence are.", "The remaining notes are on the crystal's structure and ground state.", "r²SCAN binds monovalent Cu in oxides too weakly against divalent Cu and the metal, by about 0.1 eV for each Cu atom in our test against measurement. So it makes Cu₂O unstable against CuO and Cu, though the real one is stable.", "r²SCAN+U can choose the wrong magnetic order, or give one to a crystal that really has none."], "values": {"band_gap_eV": 1.32, "gap_type": "indirect", "least_direct_gap_eV": 1.35, "sizes_of_the_largest_moments_within_atomic_spheres_μB": {"Mn": 1.51, "Cu": 1.01, "O": 0.26}}, "structure": {"cell": {"a": 5.464, "b": 5.787, "c": 7.298, "alpha": 106.73, "beta": 98.7, "gamma": 111.32}, "sites": [["Cu", "1a", 0, 0, 0], ["Cu", "1e", 0.5, 0.5, 0], ["Cu", "2i", 0.054, 0.6689, 0.2152], ["Mn", "2i", 0.3801, 0.8069, 0.7009], ["O", "2i", 0.159, 0.3813, 0.0438], ["O", "2i", 0.2522, 0.6929, 0.4582], ["O", "2i", 0.2618, 0.0072, 0.8295], ["O", "2i", 0.2705, 0.0238, 0.2282], ["O", "2i", 0.3156, 0.5371, 0.7785]], "relaxed_in": "r²SCAN+U (U = 1.7 eV on Mn)", "starting_structure": "a calculated one from the Open Quantum Materials Database"}, "ground_state": {"method": "r²SCAN+U", "program": "dft", "energy_above_hull_meV_per_atom": 171, "band_gap_eV": 0.33, "magnetic_order": "antiferromagnetic"}, "notes_on_the_results": {"notes": ["The remaining notes are on the crystal's structure and ground state.", "The crystal's relaxation began in space group C2/m with 16 atoms in the primitive cell, and didn't keep that symmetry."]}, "run_times": {"this_property": ["HSE06 single point with band energies (32 atoms, 24 k-points, bands at 5 k-points, spin-polarised): 92 s on 32 vCPUs (AMD EPYC)."]}}